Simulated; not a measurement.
{"series": "Single impacts of Ar on Ge(100)-(2×1), with one Cl on each dimer atom, along the normal, aimed at a point 0.1 Å from the highest Ge atom", "what_changes": "the impact's energy", "about": "These values are gathered from the members' own records, and the series may have further members that aren't given here. A pair of members is compared in the methods that have both. The methods disagree on it if two put it in opposite orders, each by more than any stated margin, and it's otherwise too close to tell if one is within that margin. Signs are counted likewise. A percentage is null where the mean size is within the margin. Agreement between methods doesn't show that they're right.", "quantities": [{"quantity": "the share of its energy that the projectile takes away, in %", "methods_and_checks": ["Each value is from one trajectory of a neutral atom into a slab at rest, by Born–Oppenheimer dynamics in VASP in the functional that is named. It hasn't been checked against measurements. The periodic cells are small, which can change what leaves and the damage. Such cells were tested against much larger ones with Ar, on a learned potential. Where either cell lost an atom off its top, both lost as many in about 70%. The counts of broken bonds differed by 28% of their mean. Bonds are judged by distance."], "members": [{"member": "25 eV", "note": "In r²SCAN: The Ar is reflected, and keeps 0.31 eV (1.2% of its energy). Nothing else leaves within 495 fs. Once relaxed, atoms of the slab that have moved by over 1 Å: 2 Ge and 5 Cl (the deepest began 4.2 Å beneath the host's top). The furthest move is 9.23 Å. Bonds between its remaining atoms that are broken: 4 Ge–Ge and 3 Ge–Cl. New ones: 4 Ge–Cl and 1 Ge–Ge (2.19 to 2.63 Å). Its own record lists a doubt.", "r²SCAN": 1.2}, {"member": "50 eV", "note": "In r²SCAN: The Ar is reflected, and keeps 1.53 eV (3.1% of its energy). Nothing else leaves within 410 fs. The computing time ran out before the impact was over, so the slab wasn't relaxed. The run in r²SCAN was stopped early, at 410 fs. Its own record lists a doubt.", "r²SCAN": 3.1}]}, {"quantity": "the projectile's greatest depth beneath the host's highest atom, in Å", "methods_and_checks": ["Each value is from one trajectory of a neutral atom into a slab at rest, by Born–Oppenheimer dynamics in VASP in the functional that is named. It hasn't been checked against measurements."], "members": [{"member": "25 eV", "note": "Its own record lists a doubt.", "r²SCAN": -2.27}, {"member": "50 eV", "note": "The run in r²SCAN was stopped early, at 410 fs. Its own record lists a doubt.", "r²SCAN": -1.35}]}, {"quantity": "the greatest kinetic energy of any of the slab's atoms, in eV", "methods_and_checks": ["Each value is from one trajectory of a neutral atom into a slab at rest, by Born–Oppenheimer dynamics in VASP in the functional that is named. It hasn't been checked against measurements."], "members": [{"member": "25 eV", "note": "Its own record lists a doubt.", "r²SCAN": 16.31}, {"member": "50 eV", "note": "The run in r²SCAN was stopped early, at 410 fs. Its own record lists a doubt.", "r²SCAN": 30.71}]}, {"quantity": "the potential energy at the step with the greatest force on the projectile, in eV", "methods_and_checks": ["Single points in VASP on structures from one r²SCAN trajectory for each member, counted from the slab at rest and the projectile far away. All the methods share those structures, and what an impact leaves is partly chance, so their agreement doesn't make a jump between members a trend. No such energy has been checked against a measurement."], "members": [{"member": "25 eV", "note": "Its own record lists a doubt.", "r²SCAN": 11.62, "r²SCAN+rVV10": 11.5, "PBEsol": 10.84, "RPBE": 11.74}, {"member": "50 eV", "note": "The run in r²SCAN was stopped early, at 410 fs. Its own record lists a doubt.", "r²SCAN": 20.95, "r²SCAN+rVV10": 20.79, "PBEsol": 19.82, "RPBE": 21.02}], "agreement": {"margin": 0.2, "all methods": {"on_each_member's_sign": {"agree": 2, "disagree": 0}, "on_each_pair's_order": {"agree": 1, "disagree": 0}}, "r²SCAN+rVV10 against r²SCAN": {"on_each_member's_sign": {"agree": 2, "disagree": 0}, "on_each_pair's_order": {"agree": 1, "disagree": 0}, "mean_difference": -0.14, "mean_absolute_difference_as_percent_of_the_mean_size": 0.9, "mean_absolute_difference_in_changes_between_members_as_percent_of_their_mean_size": 0.4}, "PBEsol against r²SCAN": {"on_each_member's_sign": {"agree": 2, "disagree": 0}, "on_each_pair's_order": {"agree": 1, "disagree": 0}, "mean_difference": -0.955, "mean_absolute_difference_as_percent_of_the_mean_size": 5.9, "mean_absolute_difference_in_changes_between_members_as_percent_of_their_mean_size": 3.8}, "RPBE against r²SCAN": {"on_each_member's_sign": {"agree": 2, "disagree": 0}, "on_each_pair's_order": {"agree": 1, "disagree": 0}, "mean_difference": 0.095, "mean_absolute_difference_as_percent_of_the_mean_size": 0.6, "mean_absolute_difference_in_changes_between_members_as_percent_of_their_mean_size": 0.5}}}]}